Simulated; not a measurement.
{"material": "amorphous BGaO₃ on monolayer MoS₂", "family": "amorphous insulators on monolayer channels", "design": {"channel": "MoS2", "host": "Ga", "guest": "B", "share": 0.5, "nitrogen": 0}, "what": "one cell of amorphous BGaO₃", "formula": "Ga25B25O75", "method": "Quenched from the melt with the learned potential PET-MAD, which also gave the vibrations, and relaxed with its cell in r²SCAN (our DFT code). The gap with vibrations is from one snapshot, so its difference from the gap at rest is noisy. A gap is at Γ. It passes over one filled level for every 20 anions, and up to as many empty ones that are spread over fewer than ten atoms. The optical permittivity is from r²SCAN in VASP.", "check_against_measurements": {"summary": "This method failed its check, against 20 barriers for holes by photoemission on MoS₂ and WS₂ of one or more layers. A change of insulator was 1.31 eV off (root mean square), where 0.5 was allowed and predicting no change gives 1.28. The values were 1.0 eV off, and the worst, one each of TiO₂ and ZnO, 2.5 eV. Three changes of channel on silica were 0.95 eV off, against 0.57. Six conduction edges by internal photoemission were from 0.4 eV too low to 1.4 eV too high. These figures are from before hydrogen was tethered to the anions in the melt. The channel's gap, which the barrier for electrons subtracts, is unchecked, as are the density, the permittivity and the bonds.", "properties": {}}, "caveats": ["By our own rule, a cell is partly crystallised if its cations' strongest Bragg peak is over half a perfect crystal's. Glassy ones have 0.15 to 0.4 of it, and some lie between.", "The hybrid's gaps of these glasses can miss those of real films by about 2 eV either way. Silica's is 9.9 eV against a measured 8.9 (Afanas'ev and Stesmans, 2000)."], "quench_ps": 14.4, "partly_crystallised": false, "density_g_cm3": 3.282, "optical_permittivity_zz": 2.598, "gap_ev": {"r2scan": 3.842, "hse06": 5.063, "dielectric_dependent_pbe0": 7.248, "dielectric_dependent_pbe0_with_vibrations": 6.823}, "cations": {"B": {"anions_around": 3.04, "median_bond_angstrom": 1.371}, "Ga": {"anions_around": 4.4, "median_bond_angstrom": 1.877}}, "largest_force_left_ev_angstrom": 0.012, "structure_from_learned_potential": {"lattice_angstrom": [[11.849, 0.0, 0.0], [0.0, 11.849, 0.0], [0.0, 0.0, 11.849]], "sites_fractional": [["O", 0.9604, 0.284, 0.9151], ["O", 0.6628, 0.8825, 0.6161], ["Ga", 0.7942, 0.4408, 0.0682], ["O", 0.1524, 0.8313, 0.5546], ["Ga", 0.9993, 0.5579, 0.1514], ["O", 0.8938, 0.3296, 0.5196], ["O", 0.5703, 0.0281, 0.5069], ["B", 0.934, 0.6327, 0.4009], ["B", 0.9205, 0.3453, 0.4047], ["O", 0.1676, 0.8631, 0.9669], ["O", 0.0233, 0.3338, 0.3573], ["O", 0.8218, 0.7654, 0.8831], ["Ga", 0.0152, 0.2783, 0.0719], ["B", 0.914, 0.7949, 0.8255], ["O", 0.4547, 0.1667, 0.8963], ["B", 0.6282, 0.9899, 0.5981], ["O", 0.1628, 0.5789, 0.8631], ["Ga", 0.7318, 0.3414, 0.5035], ["O", 0.0005, 0.1321, 0.1251], ["B", 0.1452, 0.0323, 0.788], ["O", 0.9201, 0.883, 0.7493], ["O", 0.3982, 0.6226, 0.886], ["O", 0.8206, 0.1803, 0.1853], ["B", 0.518, 0.0714, 0.9289], ["O", 0.0166, 0.7394, 0.8275], ["O", 0.2387, 0.0354, 0.0449], ["B", 0.6442, 0.1764, 0.6955], ["O", 0.3433, 0.6893, 0.4737], ["O", 0.5822, 0.4471, 0.7914], ["O", 0.473, 0.6436, 0.0688], ["O", 0.0014, 0.9545, 0.5546], ["B", 0.3834, 0.645, 0.9979], ["Ga", 0.3275, 0.0616, 0.9134], ["O", 0.2759, 0.6699, 0.037], ["O", 0.414, 0.3983, 0.6337], ["O", 0.2695, 0.5108, 0.7038], ["B", 0.9391, 0.0587, 0.5288], ["Ga", 0.5519, 0.7788, 0.6071], ["O", 0.8181, 0.5864, 0.1125], ["O", 0.1532, 0.2548, 0.9904], ["B", 0.8732, 0.3352, 0.8648], ["O", 0.4134, 0.2418, 0.4442], ["Ga", 0.2205, 0.1842, 0.113], ["Ga", 0.1329, 0.7073, 0.945], ["O", 0.8103, 0.1013, 0.8708], ["O", 0.448, 0.0568, 0.2238], ["Ga", 0.7307, 0.2663, 0.2669], ["O", 0.9108, 0.6167, 0.279], ["Ga", 0.5389, 0.6031, 0.8354], ["O", 0.7886, 0.3937, 0.9208], ["B", 0.4705, 0.7025, 0.17], ["O", 0.652, 0.0629, 0.6892], ["B", 0.2112, 0.9165, 0.0562], ["Ga", 0.4984, 0.3215, 0.87], ["O", 0.5022, 0.4905, 0.4621], ["O", 0.6556, 0.2178, 0.8058], ["O", 0.5569, 0.222, 0.1729], ["O", 0.9125, 0.0173, 0.2654], ["O", 0.8018, 0.5925, 0.7847], ["O", 0.1665, 0.1852, 0.361], ["O", 0.3481, 0.8584, 0.367], ["Ga", 0.4869, 0.632, 0.4029], ["B", 0.8431, 0.9811, 0.3546], ["O", 0.946, 0.4139, 0.1078], ["O", 0.3652, 0.219, 0.1323], ["O", 0.6836, 0.3677, 0.153], ["B", 0.108, 0.9341, 0.5184], ["Ga", 0.1054, 0.2306, 0.8457], ["O", 0.7757, 0.8921, 0.3395], ["O", 0.5423, 0.6349, 0.6786], ["O", 0.0218, 0.1448, 0.4906], ["Ga", 0.7336, 0.7576, 0.3954], ["Ga", 0.5453, 0.4901, 0.6166], ["O", 0.4841, 0.8151, 0.1702], ["B", 0.9103, 0.1072, 0.1936], ["B", 0.7582, 0.6698, 0.8582], ["B", 0.5861, 0.3137, 0.1055], ["O", 0.3602, 0.373, 0.8254], ["O", 0.8571, 0.6886, 0.4611], ["O", 0.8581, 0.3404, 0.7485], ["O", 0.1357, 0.2887, 0.1989], ["Ga", 0.0854, 0.8135, 0.705], ["O", 0.2148, 0.7061, 0.3261], ["O", 0.2473, 0.4405, 0.422], ["B", 0.7017, 0.1278, 0.8759], ["Ga", 0.8982, 0.0336, 0.769], ["O", 0.6998, 0.4586, 0.5974], ["B", 0.2138, 0.5923, 0.7644], ["Ga", 0.1955, 0.6961, 0.1693], ["O", 0.5935, 0.7257, 0.4629], ["O", 0.6559, 0.663, 0.9075], ["O", 0.2059, 0.6981, 0.7071], ["Ga", 0.964, 0.2592, 0.6405], ["O", 0.4528, 0.9782, 0.9395], ["O", 0.5469, 0.3551, 0.0104], ["O", 0.0947, 0.2881, 0.7065], ["O", 0.6571, 0.2516, 0.3998], ["O", 0.6307, 0.0758, 0.9488], ["O", 0.1715, 0.934, 0.7439], ["O", 0.4407, 0.6376, 0.2615], ["O", 0.1408, 0.544, 0.2144], ["B", 0.3029, 0.7573, 0.3826], ["B", 0.1095, 0.2715, 0.3095], ["B", 0.3432, 0.4254, 0.7263], ["O", 0.8477, 0.0404, 0.4547], ["Ga", 0.2994, 0.7722, 0.604], ["O", 0.6245, 0.2457, 0.6068], ["O", 0.056, 0.6888, 0.0816], ["O", 0.421, 0.842, 0.6506], ["O", 0.0303, 0.5872, 0.4402], ["O", 0.2419, 0.8677, 0.157], ["O", 0.8947, 0.1147, 0.6362], ["O", 0.0422, 0.0761, 0.8199], ["B", 0.1189, 0.1137, 0.4373], ["B", 0.8033, 0.6253, 0.2223], ["O", 0.7115, 0.664, 0.2703], ["O", 0.1671, 0.0096, 0.4542], ["B", 0.4514, 0.1608, 0.1782], ["Ga", 0.7418, 0.456, 0.7554], ["Ga", 0.3759, 0.3853, 0.4729], ["Ga", 0.5414, 0.1743, 0.4787], ["Ga", 0.387, 0.9162, 0.2295], ["Ga", 0.1622, 0.5508, 0.3693], ["O", 0.2298, 0.1125, 0.8093], ["O", 0.8236, 0.3757, 0.3492]]}, "structure_after_r2scan": {"lattice_angstrom": [[11.934, -0.005, 0.24], [-0.005, 11.194, 0.096], [0.24, 0.096, 12.174]], "sites_fractional": [["O", 0.9636, 0.299, 0.9065], ["O", 0.6669, 0.8653, 0.6203], ["Ga", 0.7983, 0.4578, 0.0623], ["O", 0.1409, 0.8154, 0.565], ["Ga", 1.0, 0.5591, 0.1608], ["O", 0.897, 0.3366, 0.514], ["O", 0.5807, 0.0209, 0.5177], ["B", 0.9243, 0.6323, 0.4003], ["B", 0.9208, 0.3431, 0.3992], ["O", 0.1897, 0.8661, 0.9652], ["O", 0.0199, 0.3281, 0.3442], ["O", 0.8239, 0.7669, 0.8995], ["Ga", 0.0119, 0.2769, 0.0611], ["B", 0.9201, 0.792, 0.8442], ["O", 0.4604, 0.1507, 0.9025], ["B", 0.6451, 0.9818, 0.6002], ["O", 0.167, 0.5671, 0.8775], ["Ga", 0.7338, 0.3456, 0.4968], ["O", 0.9768, 0.1291, 0.1152], ["B", 0.1502, 0.0374, 0.7848], ["O", 0.9283, 0.8748, 0.7567], ["O", 0.399, 0.6183, 0.8945], ["O", 0.7946, 0.1703, 0.1843], ["B", 0.5179, 0.0413, 0.9137], ["O", 0.023, 0.7396, 0.8545], ["O", 0.2538, 0.0438, 0.0404], ["B", 0.6547, 0.175, 0.6928], ["O", 0.3371, 0.6866, 0.4743], ["O", 0.5904, 0.4474, 0.7843], ["O", 0.4732, 0.621, 0.0731], ["O", 0.9933, 0.9496, 0.5608], ["B", 0.3861, 0.632, 0.0049], ["Ga", 0.329, 0.0484, 0.8996], ["O", 0.2794, 0.6579, 0.048], ["O", 0.4143, 0.382, 0.6415], ["O", 0.2705, 0.4945, 0.7185], ["B", 0.941, 0.0642, 0.5365], ["Ga", 0.5396, 0.782, 0.6017], ["O", 0.8235, 0.6053, 0.117], ["O", 0.1517, 0.2635, 0.9808], ["B", 0.8777, 0.3568, 0.8604], ["O", 0.4067, 0.2275, 0.4595], ["Ga", 0.2338, 0.2034, 0.0952], ["Ga", 0.1444, 0.7034, 0.9573], ["O", 0.8128, 0.1011, 0.8701], ["O", 0.4428, 0.0633, 0.2118], ["Ga", 0.7174, 0.2725, 0.2657], ["O", 0.9075, 0.6233, 0.2813], ["Ga", 0.535, 0.607, 0.8294], ["O", 0.7971, 0.4203, 0.9173], ["B", 0.4703, 0.6862, 0.1697], ["O", 0.6812, 0.0584, 0.6821], ["B", 0.2228, 0.9208, 0.0556], ["Ga", 0.516, 0.3112, 0.87], ["O", 0.495, 0.4839, 0.47], ["O", 0.6547, 0.2109, 0.8032], ["O", 0.5576, 0.2352, 0.1743], ["O", 0.9131, 0.0409, 0.2856], ["O", 0.794, 0.6213, 0.7661], ["O", 0.1602, 0.1696, 0.3427], ["O", 0.351, 0.8601, 0.3613], ["Ga", 0.4817, 0.6299, 0.4027], ["B", 0.8393, 0.9986, 0.3701], ["O", 0.9433, 0.4167, 0.1063], ["O", 0.3717, 0.2439, 0.1266], ["O", 0.6857, 0.3848, 0.1502], ["B", 0.0965, 0.9199, 0.5215], ["Ga", 0.1076, 0.2464, 0.8385], ["O", 0.7656, 0.9122, 0.3506], ["O", 0.5231, 0.634, 0.6768], ["O", 0.0287, 0.1468, 0.4914], ["Ga", 0.7262, 0.7654, 0.3998], ["Ga", 0.5428, 0.4826, 0.6175], ["O", 0.4782, 0.8062, 0.1628], ["B", 0.8941, 0.1112, 0.1946], ["B", 0.7509, 0.6877, 0.8516], ["B", 0.5951, 0.3249, 0.1015], ["O", 0.3763, 0.3628, 0.8344], ["O", 0.8459, 0.6889, 0.4604], ["O", 0.8628, 0.3597, 0.7461], ["O", 0.1293, 0.2818, 0.1853], ["Ga", 0.0848, 0.8067, 0.7193], ["O", 0.2133, 0.705, 0.3311], ["O", 0.2387, 0.4354, 0.4394], ["B", 0.7024, 0.1117, 0.8685], ["Ga", 0.9067, 0.0362, 0.7701], ["O", 0.6995, 0.4693, 0.5881], ["B", 0.2161, 0.5806, 0.7782], ["Ga", 0.1978, 0.6939, 0.1771], ["O", 0.583, 0.73, 0.4602], ["O", 0.6457, 0.6809, 0.8945], ["O", 0.207, 0.6906, 0.7194], ["Ga", 0.9702, 0.2787, 0.6369], ["O", 0.4477, 0.9465, 0.9099], ["O", 0.5691, 0.3537, 0.0008], ["O", 0.0987, 0.3045, 0.7006], ["O", 0.6479, 0.2587, 0.4015], ["O", 0.6306, 0.0385, 0.9254], ["O", 0.175, 0.9342, 0.7399], ["O", 0.4461, 0.6199, 0.2637], ["O", 0.1368, 0.5368, 0.2252], ["B", 0.2998, 0.7575, 0.3847], ["B", 0.1033, 0.2603, 0.2936], ["B", 0.3504, 0.4105, 0.737], ["O", 0.8455, 0.0516, 0.4714], ["Ga", 0.2913, 0.7673, 0.6051], ["O", 0.6265, 0.2485, 0.6091], ["O", 0.0643, 0.694, 0.0919], ["O", 0.4085, 0.8527, 0.6374], ["O", 0.0165, 0.5787, 0.4384], ["O", 0.2422, 0.8701, 0.1567], ["O", 0.9051, 0.125, 0.6422], ["O", 0.0471, 0.0825, 0.8182], ["B", 0.1154, 0.103, 0.4284], ["B", 0.8034, 0.6385, 0.2245], ["O", 0.71, 0.6757, 0.2731], ["O", 0.1558, 0.9897, 0.4465], ["B", 0.4514, 0.175, 0.1716], ["Ga", 0.7448, 0.4743, 0.7376], ["Ga", 0.3667, 0.3786, 0.4874], ["Ga", 0.5403, 0.1714, 0.4879], ["Ga", 0.3854, 0.9152, 0.2231], ["Ga", 0.154, 0.5438, 0.3758], ["O", 0.2348, 0.1192, 0.8063], ["O", 0.8224, 0.3714, 0.3493]]}, "run_times": ["r²SCAN and HSE06 on the channel in our DFT code, 2 runs (3 to 12 atoms): 8 to 30 s each on 16 vCPUs (AMD EPYC, Intel Xeon).", "melt, quench and vibrations of the glass with PET-MAD, 6 runs (125 atoms): 2,624 to 2,868 s each on 4 vCPUs (AMD EPYC).", "r²SCAN relaxation of the glass in our DFT code, 6 runs (125 atoms): 252 to 735 s each on 16 vCPUs (AMD EPYC).", "levels of the glass in our DFT code, once with HSE06 and twice with dielectric-dependent PBE0, 6 runs (125 atoms): 274 to 539 s each on 16 vCPUs (AMD EPYC, Intel Xeon).", "melt and quench of the film with PET-MAD, 16 runs (152 atoms): 1,190 to 2,886 s each on 4 vCPUs (AMD EPYC, Intel Xeon).", "relaxation of the sheet on the film with PET-MAD and D3, 16 runs (188 atoms): 301 to 707 s each on 4 vCPUs (AMD EPYC, Intel Xeon).", "r²SCAN+rVV10 relaxation of the stack in our DFT code, 16 runs (188 atoms): 65 to 284 s each on 16 vCPUs (AMD EPYC, Intel Xeon)."]}